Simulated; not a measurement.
{"formula": "C2H6TeSBr4", "space_group": "P-1", "property": "relaxed structure and formation energy", "method": {"name": "r²SCAN+rVV10", "program": "dft", "known_error": "On molecular and organic crystals with hydrogen in our tests, none with a Hubbard U, it put 14 formation energies 0.1 eV per atom below their measured enthalpies, and made volumes 5% too small, on average. Its competing phases and elements may have used any of our builds. Put on one zero, their energies agreed within 0.13 meV per atom in nine of ten, but about one magnetic run in fifty ended in another state."}, "notes": ["The values with spin–orbit coupling rest on a further run, with no atom moved. All the others leave it out.", "The hull is built from a list of measured and predicted phases of these elements, in the same method. Most of those were relaxed by a learned potential and then loosely by DFT, which in a few left the potential's cell as it was.", "The formation energy leaves out zero-point energy, which matters with so much hydrogen.", "The cohesive energy is relative to free atoms, and not to free molecules.", "A label such as C1 counts that element's sites, in the structure's order.", "Another structure of this formula may hold other molecules, as an isomer does, and then isn't a form of the same compound.", "In a crystal of molecules, the gap in r²SCAN+rVV10 was typically 35 to 45% narrower than by G₀W₀ in our tests.", "With spin–orbit coupling a gap in r²SCAN+rVV10 is usually too narrow, so it needn't be nearer the real one than the gap without."], "values": {"formation_energy_eV_per_atom": -0.279, "energy_above_hull_meV_per_atom": 2, "cohesive_energy_eV_per_atom": 3.2, "band_gap_eV": 2.13, "gap_is_direct": false, "least_direct_gap_eV": 2.21, "density_g_per_cm3": 3.3, "volume_Å3_per_atom": 18.31, "magnetic_order": "none", "formation_energy_with_spin_orbit_eV_per_atom": -0.276, "band_gap_with_spin_orbit_eV": 1.98, "least_direct_gap_with_spin_orbit_eV": 2.06, "dimensions_of_bonding": 0, "is_polar": false, "nearest_neighbours_Å": {"C–H": 1.09, "C–S": 1.8, "Te–Br": 2.56}, "neighbours": {"C1 and C2": "3 H at 1.09 Å and 1 S at 1.80 Å", "H1, H2, H3, H4, H5 and H6": "1 C at 1.09 Å", "Te": "5 Br (3 at 2.56 to 2.62 and 2 at 2.95 to 2.97 Å) and 1 S at 2.83 Å", "S": "2 C at 1.80 Å (100° apart) and 1 Te at 2.83 Å", "Br1, Br3 and Br4": "1 Te at 2.56 to 2.62 Å", "Br2": "2 Te at 2.95 and 2.97 Å (95° apart)"}, "lowest_mixture_of_other_formulas": [{"formula": "CH4", "space_group": "I-43m", "share_of_atoms": 0.536, "formation_energy_eV_per_atom": -0.258, "structure_is_from": "the Materials Project"}, {"formula": "TeBr4", "space_group": "C2/c", "share_of_atoms": 0.357, "formation_energy_eV_per_atom": -0.4, "structure_is_from": "the Materials Project"}, {"formula": "S", "share_of_atoms": 0.071}, {"formula": "C", "share_of_atoms": 0.036}], "energy_above_that_mixture_meV_per_atom": 2}, "measured": ["Measured at 120 K: a = 7.545 Å, b = 8.640 Å, c = 8.922 Å, α = 73.69°, β = 84.56° and γ = 66.68° (Gurnani et al., Dalton Transactions, 2009; COD 7001324). The relaxed volume is the same. In the measured cell, the relaxed fractional coordinates put every atom but H within 0.10 Å of its measured place, and every H within 0.17 Å. A measured place of H is often rough, above all where it was found with X-rays, which hardly see H and put it too near the atom that it is bonded to.", "Measured: volume 18.30 Å³/atom (120 K, diffraction)."], "structure": {"cell": {"a": 7.488, "b": 8.598, "c": 8.973, "alpha": 74.31, "beta": 85.74, "gamma": 67.28}, "sites": [["C", "2i", 0.0495, 0.3213, 0.3943], ["C", "2i", 0.2023, 0.3601, 0.7778], ["H", "2i", 0.0598, 0.6512, 0.5189], ["H", "2i", 0.118, 0.1811, 0.407], ["H", "2i", 0.1031, 0.3023, 0.7569], ["H", "2i", 0.1601, 0.3722, 0.403], ["H", "2i", 0.2828, 0.2836, 0.8867], ["H", "2i", 0.3018, 0.3652, 0.6832], ["Te", "2i", 0.3391, 0.7208, 0.8093], ["S", "2i", 0.0608, 0.5762, 0.7971], ["Br", "2i", 0.0247, 0.9899, 0.7883], ["Br", "2i", 0.3236, 0.6169, 0.1502], ["Br", "2i", 0.3787, 0.7608, 0.5162], ["Br", "2i", 0.4522, 0.0982, 0.1779]], "relaxed_in": "r²SCAN+rVV10", "before_relaxation": {"source": "a measured one from the Crystallography Open Database", "space_group": "P-1", "cell": {"a": 7.545, "b": 8.64, "c": 8.922, "alpha": 73.69, "beta": 84.56, "gamma": 66.68}, "sites": [["C", "2i", 0.049, 0.321, 0.394], ["C", "2i", 0.204, 0.358, 0.78], ["H", "2i", 0.0507, 0.6558, 0.5273], ["H", "2i", 0.1138, 0.1942, 0.4083], ["H", "2i", 0.1196, 0.3101, 0.7478], ["H", "2i", 0.1437, 0.3684, 0.4053], ["H", "2i", 0.2656, 0.2828, 0.8808], ["H", "2i", 0.303, 0.3616, 0.7013], ["Te", "2i", 0.3354, 0.7205, 0.81], ["S", "2i", 0.0606, 0.5779, 0.7977], ["Br", "2i", 0.0251, 0.9863, 0.7904], ["Br", "2i", 0.3198, 0.6164, 0.1534], ["Br", "2i", 0.3748, 0.7659, 0.5168], ["Br", "2i", 0.4643, 0.0997, 0.1789]]}}, "notes_on_the_results": {"notes": ["DFT reaches this structure both by itself and after a learned potential has taken the relaxation's first steps. No distortion of lower symmetry was looked for, except any that an order of spins or orbitals brings, so the crystal may be unstable against one.", "Through its 1 S and 5 Br, Te shares an edge with 1 Te. That count leaves out C.", "The strongest bonds, judged by their lengths, form separate C₄H₁₂Te₂S₂Br₈ groups, and the shortest contact between those is H–H at 2.69 Å. Between atoms other than H it is Br–Br at 3.54 Å.", "The formation energy is relative to graphite, H₂ molecules, trigonal Te, orthorhombic S₈ and solid Br₂.", "Another structure of this formula, in space group P2_1/c, lies 1 meV per atom below the crystal, which counts as a tie, and has nearly the same volume.", "No moments survive from a start with parallel spins.", "The band gap is indirect, from a point near k = (0.32, −0.16, 0.39) to the zone-boundary point k = (0, 0.5, 0.5). The least direct gap lies at a point near k = (−0.21, 0.29, 0.54). Here k is in the reciprocal axes of the conventional cell."]}, "run_times": {"relaxation_and_ground_state": ["The learned potential PET-MAD, first guess at the structure, which DFT may not use (28 atoms): 24 s on 4 vCPUs (AMD EPYC).", "r²SCAN+rVV10 single point, 3 runs (28 atoms): from 14 s (18 k-points) to 22 s (18 k-points, spin-polarised) on 4 vCPUs, summing to 56 s.", "r²SCAN+rVV10 relaxation, 3 runs (28 atoms): from 21 s (3×3×3 k-mesh, 2 steps) to 94 s (18 k-points, 14 steps) on 4 vCPUs (Intel Xeon), summing to 2.4 min.", "r²SCAN+rVV10 relaxation (28 atoms, 90 k-points, 2 steps): 21 s on 16 vCPUs (AMD EPYC).", "r²SCAN+rVV10 single point with band energies, 3 runs (28 atoms, 3×3×3 k-mesh): from 13 s (bands at 53 k-points) to 18 s (bands at 86 k-points) on 16 vCPUs (AMD EPYC), summing to 44 s.", "r²SCAN+rVV10+SOC single point with band energies, 2 runs (28 atoms, 18 k-points): 20 s (bands at 15 k-points) and 23 s (with a search for the band edges over many further k-points) on 16 vCPUs (AMD EPYC).", "Together these used 44 vCPU-minutes."]}}